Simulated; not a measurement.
{"formula": "La8Sb3AsTe4", "space_group": "R-3m", "property": "orbital make-up of the electronic states", "method": {"name": "r²SCAN+rVV10, with Löwdin's projections of the states", "program": "our DFT code", "known_error": "In our tests on 61 crystals, our DFT code and VASP agreed within 0.05 eV on a centre and 1 point on a share nine times in ten, but another choice of orbitals often changes a share by 10 to 60% of itself, and typically moves a centre by 0.1 eV, or by 0.3 for an early metal's d and 0.7 for a metal's p."}, "notes": ["Our DFT code projects the states on free atoms' orbitals, made orthogonal by Löwdin's method, and our own script averages over energy, so counts and shares are approximate.", "A shell's centre is the mean energy of the middle 80% of its filled states, over all its element's atoms, and its marks are the means around their 10% and 90% points. Its count includes its share of the bonds, so a formally empty shell has one too.", "Energies are from the Fermi level, and states are counted down to −12 eV, or −17 for La 5d, Sb 5s, Sb 5p, As 4s, As 4p, Te 5s and Te 5p. A shell may have gaps between its marks, so its centre is a mean and needn't be a level. Weight in a distant band can pull a mark far out, and the centre too.", "Densities of states are of both spins, and are converged to about 5%, except beside narrow peaks and in dips. Those at the Fermi level are averaged over about 0.1 eV, so beside a steep edge they take in its tail.", "The rest of the states lies in shells that aren't named, such as most elements' outer s, or in no orbital, as between the atoms. Most metals' empty p shells aren't projected on, so their neighbours' counts and shares take in part of that weight.", "The d shell of La is wide enough to take in part of the neighbours' states, so its weight in the filled states and at the Fermi level can be too high.", "The f shell of La is empty in the free atom, so its count is mixed in from other states, and its weight in the filled states and at the Fermi level depends much on the projection.", "These states are calculated without spin–orbit coupling, which would split Sb 5p and Te 5p."], "structure": {"cell": {"a": 9.112, "c": 22.462}, "sites": [["La", "6c", 0, 0, 0.2473], ["La", "18h", 0.1619, 0.8381, 0.5782], ["Sb", "9d", 0.5, 0, 0.5], ["As", "3b", 0, 0, 0.5], ["Te", "3a", 0, 0, 0], ["Te", "9e", 0.5, 0, 0]], "relaxed_in": "r²SCAN+rVV10", "starting_structure": "a calculated one from the Alexandria database"}, "values": {"filled_shells": {"La 5d": {"electrons_per_atom": 2.1, "centre_eV": null, "lower_mark_eV": null, "upper_mark_eV": -0.4}, "La 4f": {"electrons_per_atom": 0.2, "centre_eV": -2.07, "lower_mark_eV": -4.3, "upper_mark_eV": -0.2}, "Sb 5s": {"electrons_per_atom": 1.5, "centre_eV": -9.29, "lower_mark_eV": -9.4, "upper_mark_eV": -9.1}, "Sb 5p": {"electrons_per_atom": 3.7, "centre_eV": -2.43, "lower_mark_eV": -3.4, "upper_mark_eV": -2.0}, "As 4s": {"electrons_per_atom": 1.5, "centre_eV": -10.6, "lower_mark_eV": -10.6, "upper_mark_eV": -10.6}, "As 4p": {"electrons_per_atom": 3.8, "centre_eV": -2.62, "lower_mark_eV": -3.4, "upper_mark_eV": -2.2}, "Te 5s": {"electrons_per_atom": 1.6, "centre_eV": -12.03, "lower_mark_eV": -12.2, "upper_mark_eV": -11.8}, "Te 5p": {"electrons_per_atom": 4.4, "centre_eV": -3.78, "lower_mark_eV": -4.5, "upper_mark_eV": -2.6}}, "states_at_the_fermi_level_per_eV_per_atom": 0.42, "mean_states_per_eV_per_atom_in_ranges_from_the_fermi_level": {"−1.5 to 0 eV": 0.17, "−0.3 to 0 eV": 0.4, "0 to 0.3 eV": 0.46, "0 to 1.5 eV": 1.44}, "shares_at_the_fermi_level_percent": {"La 5d": 75, "La 4f": 13, "Te 5p": 4, "Sb 5p": 3, "As 4p": 1, "the rest": 5}, "states_at_the_fermi_level_per_eV_per_atom_of_its_element": {"La 5d": 0.63, "La 4f": 0.11, "Sb 5s": 0.002, "Sb 5p": 0.075, "As 4s": 0.003, "As 4p": 0.052, "Te 5s": 0.003, "Te 5p": 0.064}}, "ground_state": {"method": "r²SCAN+rVV10", "program": "our DFT code", "energy_above_hull_meV_per_atom": 8, "magnetic_order": "none"}, "notes_on_the_results": {"notes": ["Part of La 5d lies far down, among the s bands, which pull its lower mark down to −7.9 eV, and can pull its centre too, which comes out at −2.90 eV, so neither is given as a value.", "Within 1.5 eV of the Fermi level the density of states, per eV and atom and averaged over about 0.1 eV, is highest (8.09) at the upper end of that range. Unaveraged, it is under 0.002, as in a gap or a very light band, from about −1.47 to −1.17 eV."]}, "run_times": {"this_property": ["Our DFT code, r²SCAN+rVV10 single point with density of states (16 atoms, 5×5×5 k-mesh, 9×9×9 k-mesh for the density of states): 58 s on 16 vCPUs (AMD EPYC)."]}}